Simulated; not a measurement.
{"formula": "La2Mn2C3", "space_group": "C2/m", "property": "electric field gradients and quadrupole couplings", "method": {"name": "r²SCAN", "program": "dft", "known_error": "In our tests on 74 crystals, none a known magnet or with a U, 83 quadrupole couplings lay typically 10% from the measured ones, but small ones can be far off, and in four salts with nearly degenerate d orbitals Fe's Mössbauer splittings were mostly 1.6 to 3 times too large."}, "notes": ["The gradients are for atoms at rest. Vzz is the tensor's principal value of largest size. A coupling is the size of eQVzz/h, for the isotope's tabulated quadrupole moment Q (Stone, IAEA, INDC(NDS)-0833, 2021). A site's number counts its element's sites in the structure's order.", "The gradients are those of the magnetic state, whose order, uneven filling of the orbitals or slight distortion can give a site a gradient or an asymmetry that the structure's symmetry forbids. Where it makes a site's atoms differ, the largest is given. An NQR line leaves out the hyperfine field of that order, which would split it.", "The remaining notes are on the crystal's structure and ground state.", "r²SCAN can give a metal moments that are too large, or that the real one lacks, and can choose the wrong order."], "caution": "Some of these results are doubtful; see the notes after them.", "structure": {"cell": {"a": 10.443, "b": 3.574, "c": 5.852, "beta": 104.26}, "sites": [["La", "4i", 0.3998, 0, 0.6851], ["Mn", "4i", 0.1599, 0, 0.9067], ["C", "2a", 0, 0, 0], ["C", "4i", 0.3004, 0, 0.2037]], "relaxed_in": "r²SCAN", "starting_structure": "a calculated one from the Alexandria database"}, "values": {"sites": {"La": {"Vzz_1e21_V_per_m2": -14.6, "asymmetry": 0.45, "isotope": "139La", "quadrupole_coupling_size_MHz": 72.5, "highest_NQR_line_MHz": 15.2}, "Mn": {"Vzz_1e21_V_per_m2": -2.02, "asymmetry": 0.71, "Vzz_axis": "at 59° to its shortest bond (to C)", "isotope": "55Mn", "quadrupole_coupling_size_MHz": 16.1, "highest_NQR_line_MHz": 4.47}, "C1": {"Vzz_1e21_V_per_m2": -1.2, "asymmetry": 0.46}, "C2": {"Vzz_1e21_V_per_m2": 1.16, "asymmetry": 0.72}}}, "ground_state": {"method": "r²SCAN", "program": "dft", "energy_above_hull_meV_per_atom": 84, "magnetic_order": "antiferromagnetic"}, "notes_on_the_results": {"notes": ["By Löwdin's projections, Mn's d orbitals hold 5.67 electrons, and dxy + dx²−y² − (dxz + dyz)/2 − dz² is −0.11, with z along the axis of Vzz. These counts move charge from anions to cations, so they compare only between sites with like neighbours, and to about 0.03 electron. A positive imbalance makes Vzz more positive, but uneven p orbitals, which aren't counted, often outweigh it.", "At La, C1 and C2, a coarser mesh of k-points may change the gradient by up to a quarter, or by 0.04 × 10²¹ V/m² where it is small."]}, "run_times": {"this_property": ["r²SCAN single point with electric field gradients, 2 runs (7 atoms, spin-polarised): 2.1 min (1,800 k-points) and 6.0 min (4,224 k-points) on 16 vCPUs (Intel Xeon).", "r²SCAN single point (7 atoms, 900 k-points, spin-polarised): 53 s on 16 vCPUs (Intel Xeon).", "Together these used 2.4 vCPU-hours."]}}